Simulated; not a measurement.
{"formula": "CsGeI3", "space_group": "R3m", "property": "electric field gradients and quadrupole couplings", "method": {"name": "r²SCAN+rVV10", "program": "dft", "known_error": "In our tests on 74 crystals, 83 quadrupole couplings of various elements lay typically 10% from the measured ones, and within 25% four times in five, though small ones can be far off."}, "notes": ["The gradients are for atoms at rest. Vzz is the tensor's principal value of largest size. A coupling is the size of eQVzz/h, for the isotope's tabulated quadrupole moment Q (Stone, IAEA, INDC(NDS)-0833, 2021).", "Spin–orbit coupling is left out, which can move the gradients at and beside I. In our tests it moved some heavy elements' by next to nothing, and Bi's in Bi₂Se₃ by over half."], "caution": "The crystal's structure or ground state is in some doubt; see the notes after the results.", "values": {"sites": {"Cs": {"Vzz_1e21_V_per_m2": 0.86, "asymmetry": 0.0, "isotope": "133Cs", "quadrupole_coupling_size_MHz": 0.071, "highest_NQR_line_MHz": 0.015}, "Ge": {"Vzz_1e21_V_per_m2": -1.47, "asymmetry": 0.0, "isotope": "73Ge", "quadrupole_coupling_size_MHz": 6.97, "highest_NQR_line_MHz": 1.16}, "I": {"Vzz_1e21_V_per_m2": 46.9, "asymmetry": 0.02, "Vzz_axis": "towards a neighbouring Ge", "isotope": "127I", "quadrupole_coupling_size_MHz": 781, "highest_NQR_line_MHz": 234}}}, "structure": {"cell": {"a": 8.323, "c": 10.508}, "sites": [["Cs", "3a", 0, 0, 0], ["Ge", "3a", 0, 0, 0.4681], ["I", "9b", 0.1657, 0.8343, 0.3367]], "relaxed_in": "r²SCAN+rVV10", "starting_structure": "a measured one from the Crystallography Open Database"}, "ground_state": {"method": "r²SCAN+rVV10", "program": "dft", "energy_above_hull_meV_per_atom": 0, "magnetic_order": "none"}, "notes_on_the_results": {"notes": ["Among the atoms of I, Vzz lies along 3 different directions.", "By Löwdin's projections, I's p orbital along the axis of Vzz holds 1.48 electrons, and the two across it 1.87 each on average. These counts move charge from anions to cations, so they compare only between sites with like neighbours, and to about 0.03 electron. In our tests such counts followed large changes of a gradient, but not always those of about 10%.", "The remaining notes are on the crystal's structure and ground state.", "At its size, the gap in r²SCAN+rVV10 is typically 20 to 40% too narrow, by our tests, and can be under half the real one."]}, "run_times": {"this_property": ["r²SCAN+rVV10 single point with electric field gradients (5 atoms, 196 k-points): 12 s on 4 vCPUs (AMD EPYC).", "r²SCAN+rVV10 single point (5 atoms, 196 k-points): 16 s on 4 vCPUs (AMD EPYC).", "Together these used 1.9 vCPU-minutes."]}}